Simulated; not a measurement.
{"formula": "Ni3B", "space_group": "Cmcm", "property": "shifts of the vibrations at Γ with pressure", "method": {"name": "harmonic modes at Γ, from force constants by perturbation theory in r²SCAN, in cells with 2% less and more volume, with the shape and atoms relaxed", "program": "The DFT code, with our own scripts for the modes and their slopes", "known_error": "In our only test on a metal, Sb, the slope was nearly twice the measured one, while in 14 insulators without moments, half of 62 measured slopes, all under 10 cm⁻¹ per GPa, were met within 0.4."}, "notes": ["A Grüneisen parameter is −d ln ν/d ln V, and a slope is that times the frequency over the bulk modulus, both at zero pressure and 0 K.", "In our tests, two codes' Grüneisen parameters differed by up to 0.15 for lines above 170 cm⁻¹, and mostly by up to 0.4 for those from 90 to 150, and none under 90 was compared. For a line near 90 cm⁻¹ that pressure softens fast, they were −5.9 and −4.4.", "In our tests on 20 non-magnetic metals in r²SCAN, 1.5 times the k-points along each axis changed the highest line's Grüneisen parameter by 3% or less in 18, and by 10 and 14% in the other two.", "The k-points can move a metal's low modes far: in our tests a denser mesh raised one by half in one metal, and made a large imaginary one real in another."], "caution": "Some of these results are doubtful; see the notes after them.", "values": {"highest_mode_slope_cm-1_per_GPa": 2.9, "highest_mode_gruneisen_parameter": 1.15, "least_gruneisen_parameter_of_modes_from_50_cm-1": 1.1, "modes": [{"frequency_cm-1": 130, "symmetry": "B1u", "allowed_in": "infrared", "gruneisen_parameter": 1.1, "slope_cm-1_per_GPa": 0.6, "kinetic_energy_and_motion": "Ni 96%"}, {"frequency_cm-1": 151, "symmetry": "B3g", "allowed_in": "Raman", "gruneisen_parameter": 1.4, "slope_cm-1_per_GPa": 0.9, "kinetic_energy_and_motion": "Ni 95%"}, {"frequency_cm-1": 160, "symmetry": "B1g", "allowed_in": "Raman", "gruneisen_parameter": 2.2, "slope_cm-1_per_GPa": 1.5, "kinetic_energy_and_motion": "Ni 97%"}, {"frequency_cm-1": 165, "symmetry": "Au", "allowed_in": "neither Raman nor infrared", "gruneisen_parameter": 1.8, "slope_cm-1_per_GPa": 1.2, "kinetic_energy_and_motion": "Ni 100%"}, {"frequency_cm-1": 167, "symmetry": "Ag", "allowed_in": "Raman", "gruneisen_parameter": 1.6, "slope_cm-1_per_GPa": 1.1, "kinetic_energy_and_motion": "Ni 94%"}, {"frequency_cm-1": 200, "symmetry": "B3u", "allowed_in": "infrared", "gruneisen_parameter": 2.35, "slope_cm-1_per_GPa": 2.0, "kinetic_energy_and_motion": "Ni 100%"}, {"frequency_cm-1": 212, "symmetry": "B1g", "allowed_in": "Raman", "gruneisen_parameter": 1.46, "slope_cm-1_per_GPa": 1.3, "kinetic_energy_and_motion": "Ni 98%"}, {"frequency_cm-1": 226, "symmetry": "B2g", "allowed_in": "Raman", "gruneisen_parameter": 1.36, "slope_cm-1_per_GPa": 1.3, "kinetic_energy_and_motion": "Ni 100%"}, {"frequency_cm-1": 226, "symmetry": "B3g", "allowed_in": "Raman", "gruneisen_parameter": 2.55, "slope_cm-1_per_GPa": 2.4, "kinetic_energy_and_motion": "Ni 99%"}, {"frequency_cm-1": 228, "symmetry": "B2u", "allowed_in": "infrared", "gruneisen_parameter": 1.82, "slope_cm-1_per_GPa": 1.7, "kinetic_energy_and_motion": "Ni 97%"}, {"frequency_cm-1": 249, "symmetry": "B1u", "allowed_in": "infrared", "gruneisen_parameter": 2.22, "slope_cm-1_per_GPa": 2.3, "kinetic_energy_and_motion": "Ni 97%"}, {"frequency_cm-1": 271, "symmetry": "Ag", "allowed_in": "Raman", "gruneisen_parameter": 1.25, "slope_cm-1_per_GPa": 1.4, "kinetic_energy_and_motion": "Ni 94%"}, {"frequency_cm-1": 281, "symmetry": "B2u", "allowed_in": "infrared", "gruneisen_parameter": 1.38, "slope_cm-1_per_GPa": 1.6, "kinetic_energy_and_motion": "Ni 98%"}, {"frequency_cm-1": 308, "symmetry": "B3g", "allowed_in": "Raman", "gruneisen_parameter": 1.91, "slope_cm-1_per_GPa": 2.5, "kinetic_energy_and_motion": "Ni 97%"}, {"frequency_cm-1": 326, "symmetry": "Ag", "allowed_in": "Raman", "gruneisen_parameter": 1.94, "slope_cm-1_per_GPa": 2.6, "kinetic_energy_and_motion": "Ni 100%"}, {"frequency_cm-1": 463, "symmetry": "Ag", "allowed_in": "Raman", "gruneisen_parameter": 1.92, "slope_cm-1_per_GPa": 3.7, "kinetic_energy_and_motion": "B 88%; stretches Ni–B"}, {"frequency_cm-1": 466, "symmetry": "B1u", "allowed_in": "infrared", "gruneisen_parameter": 1.91, "slope_cm-1_per_GPa": 3.7, "kinetic_energy_and_motion": "B 88%; stretches Ni–B"}, {"frequency_cm-1": 468, "symmetry": "B2u", "allowed_in": "infrared", "gruneisen_parameter": 1.84, "slope_cm-1_per_GPa": 3.6, "kinetic_energy_and_motion": "B 90%; stretches Ni–B"}, {"frequency_cm-1": 488, "symmetry": "B3g", "allowed_in": "Raman", "gruneisen_parameter": 1.88, "slope_cm-1_per_GPa": 3.8, "kinetic_energy_and_motion": "B 91%; stretches Ni–B"}, {"frequency_cm-1": 595, "symmetry": "B1g", "allowed_in": "Raman", "gruneisen_parameter": 1.15, "slope_cm-1_per_GPa": 2.9, "kinetic_energy_and_motion": "B 95%; stretches Ni–B"}, {"frequency_cm-1": 602, "symmetry": "B3u", "allowed_in": "infrared", "gruneisen_parameter": 1.15, "slope_cm-1_per_GPa": 2.9, "kinetic_energy_and_motion": "B 94%; stretches Ni–B"}], "bulk_modulus_GPa": 240, "percent_change_of_axes_for_1_percent_of_volume": {"a": 0.42, "b": 0.22, "c": 0.35}}, "structure": {"cell": {"a": 2.733, "b": 8.073, "c": 6.629}, "sites": [["Ni", "4c", 0, 0.0755, 0.25], ["Ni", "8f", 0, 0.3613, 0.0644], ["B", "4c", 0, 0.7612, 0.25]], "relaxed_in": "r²SCAN", "starting_structure": "a calculated one from the Alexandria database"}, "ground_state": {"method": "r²SCAN", "program": "dft", "energy_above_hull_meV_per_atom": 32, "magnetic_order": "none"}, "notes_on_the_results": {"notes": ["If it's really a metal, free electrons largely hide the infrared lines.", "A separate calculation of its harmonic spectrum, by frozen waves, found no imaginary mode at its own wavevectors.", "The remaining notes are on the crystal's structure and ground state.", "The crystal lies 32 meV per atom above another structure of this formula, a measured one (COD 8102955) in space group Pnma."]}, "run_times": {"this_property": ["r²SCAN relaxation in a fixed cell, 8 runs (8 atoms, 1,176 k-points, 3 steps): 11 to 24 s each on 16 vCPUs (Intel Xeon), summing to 2.1 min.", "r²SCAN DFPT Γ-point phonons with their ground state, 3 runs (8 atoms, 1,176 k-points): 12 to 15 min each on 16 vCPUs (Intel Xeon), summing to 39 min.", "Together these used 11 vCPU-hours."]}}